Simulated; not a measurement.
{"formula": "Co2PaO6", "space_group": "P-31m", "property": "relaxed structure and formation energy", "method": {"name": "r²SCAN+U (U = 2.3 eV on Co)", "program": "dft", "known_error": "On oxides and halides with a U in our tests, it missed measured formation enthalpies by 0.03 eV per atom and volumes by 1% on average."}, "notes": ["A learned potential took the relaxation's first steps, and DFT finished it. No distortion of lower symmetry was looked for, except any that an order of spins or orbitals brings, so the crystal may be unstable against one.", "The values with spin–orbit coupling rest on a further run, with no atom moved and the spins started along c. All the others leave it out. With Pa to Cm we haven't tested the coupling's effect on the formation energy against measurement, and it can differ much between functionals and between programs.", "The hull is built from a list of measured and predicted phases of these elements, in the same method. Most of those were relaxed by a learned potential and then loosely by DFT, which in a few left the potential's cell as it was.", "The energies of the metals with a U, and of O₂, F₂ and Cl₂, each have a shift that is fitted to measured formation enthalpies.", "The formation energy is relative to Co's fitted energy, tetragonal Pa and O₂'s fitted energy.", "Our list of phases has no other structure of this formula, so none was compared.", "Few compounds of Pa have been made, so a missing competing phase is likelier than usual.", "Protactinium has no stable isotope, so this crystal is radioactive.", "Its gap is called direct or indirect in the zone of the magnetic cell, which is 4 times as large as the crystal's primitive cell and folds its bands.", "r²SCAN+U can choose the wrong magnetic order, or give one to a crystal that really has none."], "caution": "Some of these results are doubtful; see the notes after them.", "structure": {"cell": {"a": 4.839, "c": 4.751}, "sites": [["Co", "2c", "1/3", "2/3", 0], ["Pa", "1b", 0, 0, 0.5], ["O", "6k", 0.3595, 0, 0.2195]], "relaxed_in": "r²SCAN+U (U = 2.3 eV on Co)", "before_relaxation": {"source": "a calculated one from the Alexandria database", "space_group": "P-31m", "cell": {"a": 4.886, "c": 4.763}, "sites": [["Co", "2c", "1/3", "2/3", 0], ["Pa", "1b", 0, 0, 0.5], ["O", "6k", 0.3579, 0, 0.2211]]}}, "values": {"formation_energy_eV_per_atom": -2.109, "energy_above_hull_meV_per_atom": 107, "band_gap_eV": 0.13, "gap_is_direct": false, "least_direct_gap_eV": 0.14, "density_g_per_cm3": 7.67, "volume_Å3_per_atom": 10.71, "magnetic_order": "antiferromagnetic", "kind_of_order_is_decided_in_this_method": false, "net_moment_μB_per_formula_unit": 0.0, "formation_energy_with_spin_orbit_eV_per_atom": -2.124, "band_gap_with_spin_orbit_eV": 0.09, "dimensions_of_bonding": 3, "is_polar": false, "nearest_neighbours_Å": {"Co–O": 1.87, "Pa–O": 2.19}, "neighbours": {"Co": "6 O at 1.87 Å [CoO₆ octahedron, angles 83 to 93°]", "Pa": "6 O at 2.19 Å [PaO₆ octahedron, angles 87 to 93°]", "O": "2 Co at 1.87 Å (97° apart) and 1 Pa at 2.19 Å"}, "shortest_distances_of_other_pairs_Å": {"Co–Co": 2.79, "Co–Pa": 3.67}, "lowest_mixture_of_other_formulas": [{"formula": "Co3O4", "space_group": "Fd-3m", "share_of_atoms": 0.518, "formation_energy_eV_per_atom": -1.309, "structure_is_from": "the Materials Project"}, {"formula": "Pa2O5", "space_group": "R-3m", "share_of_atoms": 0.389, "formation_energy_eV_per_atom": -3.954, "structure_is_from": "our own calculations"}, {"formula": "O2", "share_of_atoms": 0.093}], "energy_above_that_mixture_meV_per_atom": 107}, "notes_on_the_results": {"notes": ["Through its 6 O, Co shares edges with 3 Co, and corners with 6 Pa. Through its 6 O, Pa shares corners with 12 Co.", "The magnetic order is undecided, since the lowest states are too close to rank with confidence.", "In its magnetic order, a distortion strains the crystal by up to 0.7% and shifts atoms by up to 0.03 Å, which is averaged out in the structure that is given. Before that averaging, Co has 6 O at 1.85 to 1.89 Å.", "Occupations of the d shells' natural orbitals, out of 1 for each spin, with U = 2.3 eV on Co: Co, majority 0.99 × 3, 0.39, 0.38 and minority 0.99 × 2, 0.73, 0.38, 0.36.", "The electrons with a U may settle in several states, and this is the lowest that a search found in this cell.", "Spin–orbit coupling changes the gap by at most a third, and on average narrows the direct gaps by under a third of the least one, so the bands are taken not to be inverted by it. Its band edges weren't searched for again with spin–orbit coupling, so its gap with that may be too wide.", "Where a spin is spread over several atoms, as here, the gap in r²SCAN+U was mostly from a tenth to nearly all of HSE06's in our tests."]}, "run_times": {"relaxation_and_ground_state": ["The learned potential PET-OMat, first guess at the structure, which DFT may not use (9 atoms): 7 s on 4 vCPUs (AMD EPYC).", "r²SCAN+U single point, 33 runs: from 10 s (9 atoms, 6×6×6 k-mesh, light settings) to 2.6 min (9 atoms, 96 k-points, spin-polarised) on 4 vCPUs (Intel Xeon), summing to 26 min.", "r²SCAN+U single point, 9 runs (spin-polarised): from 8 s (18 atoms, 108 k-points, light settings) to 2.1 min (36 atoms, 72 k-points, light settings) on 16 vCPUs, summing to 6.6 min.", "r²SCAN+U search for the lowest filling of the orbitals, 3 runs (spin-polarised, light settings): from 33 s to 4.6 min (both of those: 9 atoms, 3×3×3 k-mesh) on 4 vCPUs (Intel Xeon), summing to 6.2 min.", "r²SCAN+U relaxation, 10 runs (spin-polarised): from 45 s (9 atoms, 900 k-points, 2 steps) to 8.7 min (36 atoms, 240 k-points, 7 steps) on 16 vCPUs, summing to 38 min.", "r²SCAN+U single point with band energies, 3 runs (36 atoms, spin-polarised): from 97 s (36 k-points, bands at 12 k-points) to 3.7 min (384 k-points, bands at 129 k-points) on 16 vCPUs, summing to 7.7 min.", "r²SCAN+U+SOC single point with band energies (36 atoms, 36 k-points, bands at 12 k-points): 4.3 min on 16 vCPUs (AMD EPYC).", "Together these used 17 vCPU-hours."]}}